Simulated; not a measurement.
{"formula": "K3SnAs3", "space_group": "Cm", "property": "orbital make-up of the electronic states", "method": {"name": "r²SCAN+rVV10, with Löwdin's projections of the states", "program": "our DFT code", "known_error": "In our tests on 61 crystals, our DFT code and VASP agreed within 0.05 eV on a centre and 1 point on a share nine times in ten, but another choice of orbitals often changes a share by 10 to 60% of itself, and typically moves a centre by 0.1 eV, or by 0.3 for an early metal's d and 0.7 for a metal's p."}, "notes": ["Our DFT code projects the states on free atoms' orbitals, made orthogonal by Löwdin's method, and our own script averages over energy, so counts and shares are approximate.", "A shell's centre is the mean energy of the middle 80% of its filled states, over all its element's atoms, and its marks are the means around their 10% and 90% points. Its count includes its share of the bonds, so a formally empty shell has one too.", "Energies are from the Fermi level, and states are counted down to −17 eV. A shell may have gaps between its marks, so its centre is a mean and needn't be a level. Weight in a distant band can pull a mark far out, and the centre too.", "Densities of states are of both spins, and are converged to about 5%, except beside narrow peaks and in dips. Those at the Fermi level are averaged over about 0.1 eV, so beside a steep edge they take in its tail.", "The empty d shell of K isn't projected on, though those of Ca, Sr and Ba are. So the other atoms' figures take in part of that weight, and can read up to about a fifth higher than they would beside one of those three.", "The rest of the states lies in shells that aren't named, such as most elements' outer s, or in no orbital, as between the atoms. Most metals' empty p shells aren't projected on, so their neighbours' counts and shares take in part of that weight.", "These states are calculated without spin–orbit coupling, which would split Sn 5p."], "values": {"filled_shells": {"K 3p": {"electrons_per_atom": 6.0, "centre_eV": -15.12, "lower_mark_eV": -15.4, "upper_mark_eV": -14.9}, "Sn 5s": {"electrons_per_atom": 1.6, "centre_eV": -6.82, "lower_mark_eV": -11.1, "upper_mark_eV": -2.1}, "Sn 5p": {"electrons_per_atom": 2.5, "centre_eV": null, "lower_mark_eV": null, "upper_mark_eV": -0.9}, "As 4s": {"electrons_per_atom": 1.7, "centre_eV": -10.74, "lower_mark_eV": -13.2, "upper_mark_eV": -6.6}, "As 4p": {"electrons_per_atom": 3.8, "centre_eV": -2.71, "lower_mark_eV": -6.3, "upper_mark_eV": -0.9}}, "states_at_the_fermi_level_per_eV_per_atom": 0.12, "mean_states_per_eV_per_atom_in_ranges_from_the_fermi_level": {"−1.5 to 0 eV": 0.4, "−0.3 to 0 eV": 0.11, "0 to 0.3 eV": 0.13, "0 to 1.5 eV": 0.2}, "shares_at_the_fermi_level_percent": {"As 4p": 72, "As 4s": 10, "Sn 5p": 5, "Sn 5s": 1, "the rest": 11}, "states_at_the_fermi_level_per_eV_per_atom_of_its_element": {"Sn 5s": 0.009, "Sn 5p": 0.047, "As 4s": 0.029, "As 4p": 0.21}}, "structure": {"cell": {"a": 16.722, "b": 3.947, "c": 6.599, "beta": 96.52}, "sites": [["K", "2a", 0, 0, 0], ["K", "2a", 0.2893, 0, 0.7563], ["K", "2a", 0.5808, 0, 0.5071], ["Sn", "2a", 0.3728, 0, 0.2609], ["As", "2a", 0.2075, 0, 0.2534], ["As", "2a", 0.6653, 0, 0.0265], ["As", "2a", 0.9149, 0, 0.5202]], "relaxed_in": "r²SCAN+rVV10", "starting_structure": "a calculated one, made by putting other elements into a structure from the Materials Project or the Crystallography Open Database and relaxing it with the learned potential PET-OMat"}, "ground_state": {"method": "r²SCAN+rVV10", "program": "our DFT code", "energy_above_hull_meV_per_atom": 56, "magnetic_order": "none"}, "notes_on_the_results": {"notes": ["Part of Sn 5p lies far down, among the s bands, which pull its lower mark down to −9.5 eV, and can pull its centre too, which comes out at −2.90 eV, so neither is given as a value.", "Within 1.5 eV of the Fermi level the density of states, per eV and atom and averaged over about 0.1 eV, is highest (0.73) at −1.15 eV. It stays above half of that from −1.88 to −0.83 eV, which reaches beyond those 1.5 eV. Within 1.5 eV of the Fermi level it is lowest (0.063) at +0.50 eV."]}, "run_times": {"this_property": ["Our DFT code, r²SCAN+rVV10 single point with density of states (7 atoms, 486 k-points, 2,890-point k-mesh for the density of states): 92 s on 16 vCPUs (Intel Xeon)."]}}